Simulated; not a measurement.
{"subject": "Diffusion of one Ti adatom on Ta(110) under 1.5% of biaxial compression", "series": ["Adatoms on Ta(110) under 1.5% of biaxial compression, in which the adatom changes", "Ti adatoms on Ta(110), under strain, in which the biaxial strain changes"], "substrate": "The cell has Ta₆₄ and one adatom, in 11.24 × 11.24 Å at 109°, and is 22.5 Å high. It was cut from the bcc crystal (a = 3.294 Å in r²SCAN+rVV10), with close-packed rows along x, and its lowest 32 atoms are held. The clean slab was relaxed in each semilocal method, also from one random shake, which found nothing lower by over 0.02 eV. No other reconstruction was tried, whatever the real face does.", "method": {"r²SCAN+rVV10": "Plane-wave PAW in the DFT code, with a cutoff of 450 eV (the middle of a smooth one), 3 × 3 k-points centred on Γ, Gaussian smearing of 0.15 eV extrapolated to zero, and a dipole correction. Spin is collinear, with a free moment. Each site and saddle is converged to 0.03 eV/Å on DFT's own forces, and each saddle's DFT curvature along its path is negative or nearly zero, unless a doubt says otherwise. Forces had an SCF tolerance of 1e-6 eV an atom, which is looser than the default. Each energy had the default, and the program's search for lower electronic states.", "PBEsol": "Converged in the same way at its own lattice constant (-0.4%), with a cutoff of 420 eV. Its points began at r²SCAN+rVV10's, and it had no search of its own for other sites or paths.", "RPBE": "Converged in the same way at its own lattice constant (+1.4%), with a cutoff of 420 eV. Its points began at r²SCAN+rVV10's, and it had no search of its own for other sites or paths.", "search": "The learned potential PET-MAD-S v1.6.0 and then PET-OMat-S v1.0.0, corrected to this case's 12 r²SCAN+rVV10 points, proposed the structures. From 6 unlike places it found 1 site and traced 2 paths between sites, and 2 exchanges with one surface atom, of which DFT followed the lowest if it came within about 0.6 eV of the hops. Every energy here is DFT's, but which sites a saddle joins, and the stability of each point in other directions, rest on that corrected potential. An exchange that DFT didn't follow can still end far below the adatom's lowest site.", "left_out": "The energies have no zero-point or thermal part, and no spin–orbit coupling. The cell is neutral, and the surface has no defects but those named."}, "known_errors": ["No measurement on a strained, capped, alloyed or partly covered metal was compared. Against 87 measured barriers on flat faces, mostly of metals, r²SCAN+rVV10's median error is 26% (0.08 eV), more often too high than too low, which misses our mark of 20%. Between cases that share an adatom or a substrate and differ by over 0.1 eV, it has the right order in 169 of 186 pairs, with a mean error of 47% of the mean difference. The measurements have errors too, and those of different laboratories sometimes differ severalfold. On the 67 that all three have, the median errors are 25% in r²SCAN+rVV10, 26% in PBEsol and 19% in RPBE.", "Against 26 measured adsorption energies of metal atoms, nearly all on metals, r²SCAN+rVV10's median error is 26% (0.53 eV; always guessing the measured median gives 15%), and it binds too strongly in 21. That misses our mark of 10%.", "A harder search from other starts, begun on another potential, was made for 24 random cases of this sort. It changed none of 31 barriers by over 0.03 eV, and 2 more had a value in only one of the searches. Rearranged structures are only met by chance, and it met one over 0.1 eV below the usual search's lowest in 1 of those cases. In one its lowest site was 1.6 eV (20%) higher.", "In 15 random cases on flat metals, two more layers with a finer k-mesh and more vacuum changed barriers by a mean of 0.01 eV (2% of their mean size) and at most 0.03 eV, and adsorption energies by a mean of 0.04 eV (1% or less of their mean size) and at most 0.14 eV. In 1 case the larger cell gave no barrier. In one more the two cells' lowest sites were unlike structures, 2.8 eV apart.", "In 11 random cases on flat metals, a wider cell changed barriers by a mean of 0.01 eV (3% of their mean size) and at most 0.07 eV, and adsorption energies by a mean of 0.04 eV (1% of their mean size) and at most 0.11 eV. In one more the two cells' lowest sites were unlike structures, 1.1 eV apart."], "meanings": "An adsorption energy is from the clean slab and the free atom, and is negative where the atom binds. A barrier for hopping is the highest saddle on the lowest route that was found from the adatom's lowest site to a copy of it, less that site's energy. A structure counts as rearranged, and not as a site, if an atom of the slab has left its place, or if the adatom lies over 2 Å below where it would touch the slab from above (by covalent radii).", "energies_eV": {"barrier for hopping, in the easiest direction": {"r²SCAN+rVV10": 0.137, "PBEsol": 0.253, "RPBE": 0.204}, "adsorption energy": {"r²SCAN+rVV10": -4.667, "PBEsol": -5.348, "RPBE": -4.463}}, "agreement_between_methods": ["The barrier for hopping spans 0.116 eV among these 3 methods, or 59% of their mean size.", "The adsorption energy spans 0.885 eV among these 3 methods, or 18% of their mean size.", "They agree on the sign of each energy that more than one of them gives."], "rates_per_second": {"about": "At 25, 100, 250 and 400 °C, for crossing one copy of that saddle from the site that its barrier counts from, by transition-state theory with no tunnelling or recrossing. Every method takes r²SCAN+rVV10's prefactors, which treat the adatom alone, on a held slab, as a quantum harmonic oscillator. The prefactors haven't been checked against measurements, and an error of 0.1 eV in a barrier changes a rate 49-fold at 25 °C and 5.6-fold at 400 °C.", "hopping, in the easiest direction": {"prefactor": "2.0e12, 2.0e12, 2.0e12, 2.0e12 (from vibrations of 1.7, 3.5 and 6.0 THz at the site, and 2.9 and 6.1 THz across the saddle)", "note": "The barrier is under 3 kT from 400 °C in r²SCAN+rVV10. The motion is then no longer by separate hops, and the rate is only a scale.", "r²SCAN+rVV10": "9.6e9, 2.8e10, 9.4e10, 1.9e11", "PBEsol": "1.0e8, 7.6e8, 7.2e9, 2.5e10", "RPBE": "7.0e8, 3.5e9, 2.1e10, 5.8e10", "fastest_over_slowest": "91, 37, 13, 7.4"}}, "routes_in_r²SCAN+rVV10": {"barrier for hopping, in the easiest direction": "Routes of this height span the whole plane. On the corrected potential one of them has 1 move, of 2.8 Å, and advances by (2.8, 0.0) Å."}, "sites_and_saddles_in_r²SCAN+rVV10": {"lowest site": {"place": "a long bridge (the lattice's own site)", "nearest_neighbours_A": "2 Ta at 2.64, 1 Ta at 3.01, 1 Ta at 3.02", "height_over_the_clean_slab's_outermost_atom_A": 2.0, "most_displaced_atom_of_the_slab": "Ta, by 0.07 Å", "adatom's_Bader_charge_e": 0.56, "adatom's_Hirshfeld_moment_muB": 1.64, "cell's_moment_muB": 2.06, "change_in_the_work_function_eV": -0.67, "atoms_around_the_adatom_A": "Ti 0.00 0.00 0.00; Ta -0.97 -1.36 -2.05; Ta 0.96 1.36 -2.05; Ta 1.88 -1.33 -1.94; Ta -1.89 1.33 -1.94; Ta 0.00 0.00 -4.31"}, "saddle of the hop": {"energy_over_the_lowest_site_eV": 0.137, "place": "a short bridge", "nearest_neighbours_A": "2 Ta at 2.61", "height_over_the_clean_slab's_outermost_atom_A": 2.08, "most_displaced_atom_of_the_slab": "Ta, by 0.12 Å", "adatom's_Bader_charge_e": 0.56, "adatom's_Hirshfeld_moment_muB": 1.69, "cell's_moment_muB": 1.1, "change_in_the_work_function_eV": -0.72, "adatom's_rough_share_of_the_motion_along_the_path": 0.95, "atoms_around_the_adatom_A": "Ti 0.00 0.00 0.00; Ta -0.52 1.38 -2.15; Ta 0.53 -1.39 -2.15; Ta -2.28 -1.26 -2.00; Ta 2.29 1.25 -2.00; Ta -3.32 1.32 -2.03; Ta 3.33 -1.32 -2.03"}}, "clean_surface": {"work_function_eV": {"r²SCAN+rVV10": 5.06, "PBEsol": 4.91, "RPBE": 4.71}, "top_layer's_d_band_centre_from_the_Fermi_level_eV": {"r²SCAN+rVV10": {"Ta": 1.24}}}, "free_atom": {"moment_muB": {"r²SCAN+rVV10": 4.0, "PBEsol": 4.0, "RPBE": 3.7}, "note": "Each is that method's lowest state, while the real atom has 2 unpaired electrons (by ASE's table)."}, "notes_on_the_results": {"doubts": ["The methods give the adatom unlike spins at its lowest site, with 1.6 μB in r²SCAN+rVV10, 0.3 μB in PBEsol and 1.1 μB in RPBE."]}, "run_times": ["r²SCAN+rVV10 relaxation of a bulk metal in the DFT code (1 atoms): 12 s on 8 vCPUs (AMD EPYC).", "r²SCAN+rVV10 relaxation of a clean slab (64 atoms): 818 s on 16 vCPUs (AMD EPYC).", "search for sites and paths on the learned potential PET-MAD-S v1.6.0 (65 atoms): 289 s on 8 vCPUs (AMD EPYC).", "r²SCAN+rVV10 single points that steer the search in the DFT code, 3 runs (65 atoms): 634 to 1,015 s each on 16 vCPUs (AMD EPYC, Intel Xeon).", "search for sites and paths on the learned potential PET-OMat-S v1.0.0, corrected to the DFT points so far, 2 runs (65 atoms): 148 to 219 s each on 8 vCPUs (AMD EPYC).", "r²SCAN+rVV10 points that settle a minimum, and its search for lower states, in the DFT code (65 atoms): 2,092 s on 16 vCPUs (Intel Xeon).", "r²SCAN+rVV10 points that settle a saddle, and its search for lower states, in the DFT code (65 atoms): 3,260 s on 16 vCPUs (Intel Xeon).", "r²SCAN+rVV10 single point of a clean slab, with the search for lower states, in the DFT code (64 atoms): 825 s on 16 vCPUs (AMD EPYC).", "r²SCAN+rVV10 states of a free atom in the DFT code (1 atoms): 146 s on 8 vCPUs (AMD EPYC).", "r²SCAN+rVV10 single points for the adatom's vibrations in the DFT code, 2 runs (65 atoms): 1,171 to 1,269 s each on 16 vCPUs (AMD EPYC).", "PBEsol relaxation of a bulk metal in the DFT code (1 atoms): 8 s on 8 vCPUs (AMD EPYC).", "PBEsol relaxation of a clean slab, 2 runs (64 atoms): 75 to 944 s each on 16 vCPUs (AMD EPYC, AMD EPYC 9755).", "PBEsol single point of a clean slab, with the search for lower states, in the DFT code (64 atoms): 721 s on 16 vCPUs (Intel Xeon).", "PBEsol states of a free atom in the DFT code (1 atoms): 24 s on 8 vCPUs (AMD EPYC).", "PBEsol points that settle a minimum, and its search for lower states, in the DFT code (65 atoms): 758 s on 16 vCPUs (AMD EPYC).", "PBEsol points that settle a saddle, and its search for lower states, in the DFT code (65 atoms): 790 s on 16 vCPUs (AMD EPYC).", "RPBE relaxation of a bulk metal in the DFT code (1 atoms): 9 s on 8 vCPUs (AMD EPYC).", "RPBE relaxation of a clean slab, 2 runs (64 atoms): 109 to 583 s each on 16 vCPUs (AMD EPYC, Intel Xeon).", "RPBE single point of a clean slab, with the search for lower states, in the DFT code (64 atoms): 486 s on 16 vCPUs (AMD EPYC).", "RPBE states of a free atom in the DFT code (1 atoms): 65 s on 8 vCPUs (AMD EPYC).", "RPBE points that settle a minimum, and its search for lower states, in the DFT code (65 atoms): 2,361 s on 16 vCPUs (Intel Xeon).", "RPBE points that settle a saddle, and its search for lower states, in the DFT code (65 atoms): 618 s on 16 vCPUs (Intel Xeon)."]}